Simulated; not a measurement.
{"formula": "TiRhIr4", "space_group": "Cmmm", "property": "orbital make-up of the electronic states", "method": {"name": "r²SCAN, with Löwdin's projections of the states", "program": "our DFT code", "known_error": "In our tests on 61 crystals, our DFT code and VASP agreed within 0.05 eV on a centre and 1 point on a share nine times in ten, but another choice of orbitals often changes a share by 10 to 60% of itself, and typically moves a centre by 0.1 eV, or by 0.3 for an early metal's d and 0.7 for a metal's p."}, "notes": ["Our DFT code projects the states on free atoms' orbitals, made orthogonal by Löwdin's method, and our own script averages over energy, so counts and shares are approximate.", "A shell's centre is the mean energy of the middle 80% of its filled states, over all its element's atoms, and its marks are the means around their 10% and 90% points. Its count includes its share of the bonds, so a formally empty shell has one too.", "Energies are from the Fermi level, and states are counted down to −12 eV, or −17 for Ti 3d. A shell may have gaps between its marks, so its centre is a mean and needn't be a level. Weight in a distant band can pull a mark far out, and the centre too.", "Densities of states are of both spins, and are converged to about 5%, except beside narrow peaks and in dips. Those at the Fermi level are averaged over about 0.1 eV, so beside a steep edge they take in its tail.", "The rest of the states lies in shells that aren't named, such as most elements' outer s, or in no orbital, as between the atoms. Most metals' empty p shells aren't projected on, so their neighbours' counts and shares take in part of that weight.", "These states are calculated without spin–orbit coupling, which would split Ir 5d."], "structure": {"cell": {"a": 3.831, "b": 11.6, "c": 3.84}, "sites": [["Ti", "2a", 0, 0, 0], ["Rh", "2c", 0.5, 0, 0.5], ["Ir", "4i", 0, 0.3358, 0], ["Ir", "4j", 0, 0.169, 0.5]], "relaxed_in": "r²SCAN", "starting_structure": "a calculated one from the Alexandria database"}, "values": {"filled_shells": {"Ti 3d": {"electrons_per_atom": 2.8, "centre_eV": -2.58, "lower_mark_eV": -5.6, "upper_mark_eV": -0.5}, "Rh 4d": {"electrons_per_atom": 8.2, "centre_eV": -3.16, "lower_mark_eV": -5.5, "upper_mark_eV": -1.0}, "Ir 5d": {"electrons_per_atom": 7.9, "centre_eV": -3.51, "lower_mark_eV": -6.3, "upper_mark_eV": -0.8}}, "states_at_the_fermi_level_per_eV_per_atom": 0.87, "mean_states_per_eV_per_atom_in_ranges_from_the_fermi_level": {"−1.5 to 0 eV": 1.05, "−0.3 to 0 eV": 0.95, "0 to 0.3 eV": 0.7, "0 to 1.5 eV": 0.69}, "shares_at_the_fermi_level_percent": {"Ir 5d": 71, "Rh 4d": 11, "Ti 3d": 10, "the rest": 8}, "states_at_the_fermi_level_per_eV_per_atom_of_its_element": {"Ti 3d": 0.54, "Rh 4d": 0.59, "Ir 5d": 0.92}}, "ground_state": {"method": "r²SCAN", "program": "our DFT code", "energy_above_hull_meV_per_atom": 57, "magnetic_order": "none"}, "notes_on_the_results": {"notes": ["Within 1.5 eV of the Fermi level the density of states, per eV and atom and averaged over about 0.1 eV, is highest (1.42) at −1.40 eV. Within 1.5 eV of the Fermi level it is lowest (0.58) at +0.60 eV."]}, "run_times": {"this_property": ["Our DFT code, r²SCAN single point with density of states (6 atoms, 900 k-points, 5,508-point k-mesh for the density of states): 18 s on 16 vCPUs (AMD EPYC)."]}}